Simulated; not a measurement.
{"formula": "ZnGaAlTeSe3", "space_group": "P1", "property": "refractive index and optical absorption", "method": {"name": "r²SCAN+rVV10 by independent particles, moved to HSE06's gap, without excitons, local fields, phonons or spin–orbit coupling", "program": "dft", "known_error": "In our tests on 54 crystals with direct gaps over 1.2 eV, it missed the refractive index measured below the gap by 3% on average, while Abbe numbers were about a quarter too high, and absorption near the edge was often only half the measured."}, "notes": ["If p, d or f levels of Te form a band edge, spin–orbit coupling mixes them, which can shrink the spread between polarisations.", "The onsets share the error of HSE06's gap. In our tests on 150 semiconductors to which it gave 1 to 4 eV, HSE06 missed the measured gap by 0.3 eV on average, and was up to about 1 eV too narrow in ionic ones.", "The remaining notes are on the crystal's structure and ground state.", "The gap in r²SCAN+rVV10 is typically 20 to 30% too narrow, by our tests.", "With spin–orbit coupling a gap in r²SCAN+rVV10 is usually too narrow, so it needn't be nearer the real one than the gap without."], "caution": "Some of these results are doubtful; see the notes after them.", "structure": {"cell": {"a": 5.646, "b": 5.669, "c": 6.771, "alpha": 113.42, "beta": 113.74, "gamma": 91.04}, "sites": [["Zn", "1a", 0, 0, 0], ["Ga", "1a", 0.2261, 0.7413, 0.4876], ["Al", "1a", 0.4832, 0.518, 0.0021], ["Te", "1a", 0.6199, 0.1418, 0.7199], ["Se", "1a", 0.1025, 0.6117, 0.7395], ["Se", "1a", 0.3775, 0.3831, 0.257], ["Se", "1a", 0.8571, 0.8846, 0.2559]], "relaxed_in": "r²SCAN+rVV10", "starting_structure": "a calculated one from the Open Quantum Materials Database"}, "values": {"refractive_index_at_long_wavelengths": 2.59, "electronic_permittivity": 6.73, "refractive_index_at_589_nm": 2.8, "refractive_index_at_589_nm_by_polarisation": {"at 44° from a": 2.77, "at 57° from b": 2.8, "at 32° from c": 2.83}, "birefringence_at_long_wavelengths": 0.033, "birefringence_at_589_nm": 0.062, "abbe_number": null, "onset_of_direct_absorption_at_1_per_μm_eV": 2.78, "onset_above_band_gap_eV": 0.16, "onset_of_direct_absorption_at_10_per_μm_eV": 3.25, "direct_absorption_at_589_nm_per_μm": 0, "efficiency_of_an_ideal_solar_cell_0.5_μm_thick_by_direct_absorption_percent": 7.9}, "ground_state": {"method": "r²SCAN+rVV10", "program": "dft", "energy_above_hull_meV_per_atom": 29, "magnetic_order": "none"}, "notes_on_the_results": {"notes": ["Every transition is moved up by 0.43 eV, which makes the least direct gap 2.62 eV, as in HSE06. That is also its band gap.", "The transition across r²SCAN+rVV10's least direct gap, at Γ, is allowed: its Kane energy 2|p|²/m is 3.45 eV, as a mean over polarisations.", "Some polarisation reaches 1 per μm at 2.64 eV, and at 2.91 eV all of them do, a spread of 0.26 eV. The first polarisation lies at 18° from c and the last at 37° from a, 88° apart.", "Up to 10 eV, the mean ε₂, smoothed by 0.1 eV, has a peak of 13 at 5.8 eV.", "The mean index rises by 0.2053 from 656 to 486 nm, for an Abbe number of 8.8, which doesn't count, since the crystal absorbs at or near those wavelengths.", "Sunlight (AM1.5G) offers 4.8 mA/cm² above the band gap of 2.62 eV, of which a film 500 nm thick on a mirror, with no reflection at its front, absorbs 3.7. With only the radiative loss of a perfect absorber with that gap, a film's efficiency would be 7.9%.", "Spin–orbit coupling, which is left out, narrows the least direct gap by 0.13 eV, and may move the onsets by as much."]}, "run_times": {"this_property": ["HSE06 single point with band energies (7 atoms, 4×4×4 k-mesh, bands at 2 k-points): 22 s on 16 vCPUs (AMD EPYC).", "r²SCAN+rVV10 single point with independent-particle optics (7 atoms, 100 k-points, 79 bands, k·p interpolation between the k-points): 62 s on 4 vCPUs (AMD EPYC).", "r²SCAN+rVV10 single point with independent-particle optics (7 atoms, 100 k-points, 1 k-point for the optics, 13 empty bands): 49 s on 4 vCPUs (AMD EPYC).", "Together these used 13 vCPU-minutes."]}}